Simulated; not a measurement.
{"formula": "La6RuPt2", "space_group": "P2_1/c", "property": "relaxed structure and formation energy", "method": {"name": "r²SCAN", "program": "our DFT code", "known_error": "On alloys and other crystals with few anions or none in our tests, it missed measured formation enthalpies by 0.05 eV per atom and volumes by 1.5% on average. Its competing phases and elements may have used any of our builds. Put on one zero, their energies agreed within 0.13 meV per atom in nine of ten, but about one magnetic run in fifty ended in another state."}, "notes": ["A learned potential took the relaxation's first steps, and DFT finished it. No distortion of lower symmetry was looked for, except any that an order of spins or orbitals brings, so the crystal may be unstable against one.", "The values with spin–orbit coupling rest on a further run, with no atom moved. All the others leave it out. In our tests on six compounds, our DFT code and VASP differed by 0.01 eV per atom on average in the coupling's effect on the formation energy.", "The hull is built from a list of measured and predicted phases of these elements, in the same method. Most of those were relaxed by a learned potential and then loosely by DFT, which in a few left the potential's cell as it was.", "In our tests the cohesive energies of 22 transition metals missed by 0.4 eV per atom on average, and a compound carries its elements' errors in proportion.", "The states at the Fermi level are averaged over about 0.1 eV.", "A label such as La1 counts that element's sites, in the structure's order.", "The formation energy is relative to double hcp La, hcp Ru and fcc Pt.", "Our list of phases has no other structure of this formula, so none was compared."], "structure": {"cell": {"a": 7.012, "b": 7.537, "c": 12.254, "beta": 119.65}, "sites": [["La", "4e", 0.0828, 0.0563, 0.2456], ["La", "4e", 0.2564, 0.6847, 0.0815], ["La", "4e", 0.3817, 0.1829, 0.0652], ["Ru", "2a", 0, 0, 0], ["Pt", "4e", 0.33, 0.1086, 0.7803]], "relaxed_in": "r²SCAN", "before_relaxation": {"source": "a calculated one from the Alexandria database", "space_group": "P2_1/c", "cell": {"a": 6.967, "b": 7.578, "c": 12.212, "beta": 119.86}, "sites": [["La", "4e", 0.0873, 0.0506, 0.2485], ["La", "4e", 0.2494, 0.6826, 0.0784], ["La", "4e", 0.3865, 0.1833, 0.0656], ["Ru", "2a", 0, 0, 0], ["Pt", "4e", 0.3299, 0.1124, 0.7781]]}}, "values": {"formation_energy_eV_per_atom": -0.694, "energy_above_hull_meV_per_atom": 25, "cohesive_energy_eV_per_atom": 5.28, "band_gap_eV": 0.0, "states_at_fermi_level_per_eV_per_atom": 1.0, "unenhanced_sommerfeld_coefficient_mJ_per_K2_per_mol_of_atoms": 2.35, "density_g_per_cm3": 7.82, "volume_Å3_per_atom": 31.27, "magnetic_order": "none", "formation_energy_with_spin_orbit_eV_per_atom": -0.679, "band_gap_with_spin_orbit_eV": 0.0, "states_at_fermi_level_with_spin_orbit_per_eV_per_atom": 0.97, "dimensions_of_bonding": 3, "is_polar": false, "nearest_neighbours_Å": {"La–Ru": 2.75, "La–Pt": 2.95}, "neighbours": {"La1": "1 Ru at 2.80 Å, 2 Pt at 2.97 and 3.02 Å and 10 La at 3.84 to 4.14 Å", "La2": "1 Ru at 2.85 Å, 2 Pt at 2.97 and 3.14 Å and 11 La at 3.78 to 4.19 Å", "La3": "1 Ru at 2.75 Å, 3 Pt (1 at 2.95, 1 at 3.24 and 1 at 3.37 Å) and 9 La at 3.78 to 4.04 Å", "Ru": "6 La (2 at 2.75, 2 at 2.80 and 2 at 2.85 Å) [octahedron]", "Pt": "7 La at 2.95 to 3.37 Å"}, "lowest_mixture_of_other_formulas": [{"formula": "La7Pt3", "space_group": "P6_3mc", "share_of_atoms": 0.444, "formation_energy_eV_per_atom": -0.844, "structure_is_from": "the Materials Project"}, {"formula": "La5RuPt2", "space_group": "Pnma", "share_of_atoms": 0.356, "formation_energy_eV_per_atom": -0.788, "structure_is_by_analogy": true}, {"formula": "La2Ru", "space_group": "Pnma", "share_of_atoms": 0.2, "formation_energy_eV_per_atom": -0.319, "structure_is_from": "OQMD"}], "energy_above_that_mixture_meV_per_atom": 25}, "notes_on_the_results": {"notes": ["No lower state came from starting with parallel or opposed spins."]}, "run_times": {"relaxation_and_ground_state": ["The learned potential PET-MAD, first guess at the structure, which DFT may not use (18 atoms): 14 s on 4 vCPUs (AMD EPYC).", "Our DFT code, r²SCAN single point (18 atoms, 24 k-points, spin-polarised): 1.9 min on 4 vCPUs (AMD EPYC).", "Our DFT code, r²SCAN single point, 19 runs (18 atoms): from 22 s (60 k-points, light settings) to 2.6 min (60 k-points, spin-polarised, light settings) on 16 vCPUs, summing to 19 min.", "Our DFT code, r²SCAN relaxation (18 atoms, 72 k-points, 6 steps): 37 s on 16 vCPUs (AMD EPYC).", "Our DFT code, r²SCAN single point with band energies (18 atoms, 90 k-points, bands at 136 k-points): 49 s on 16 vCPUs (AMD EPYC).", "Our DFT code, r²SCAN single point with density of states (18 atoms, 36 k-points, 288-point k-mesh for the density of states): 31 s on 16 vCPUs (AMD EPYC).", "Our DFT code, r²SCAN+SOC single point with density of states (18 atoms, 36 k-points, 288-point k-mesh for the density of states): 2.1 min on 16 vCPUs (AMD EPYC).", "Together these used 6.2 vCPU-hours."]}}